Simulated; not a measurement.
{"formula": "KC2N3", "space_group": "P2_1/c", "property": "refractive index and optical absorption", "method": {"name": "r²SCAN by independent particles, moved to HSE06's gap, without excitons, local fields, phonons or spin–orbit coupling", "program": "dft", "known_error": "In our tests on 54 crystals with direct gaps over 1.2 eV, it missed the refractive index measured below the gap by 3% on average, while Abbe numbers were about a quarter too high, and absorption near the edge was often only half the measured."}, "notes": ["Local fields, which are strong in a molecule or a molecular ion, would lower the index most along its bonds, and can halve the birefringence.", "The remaining notes are on the crystal's structure and ground state.", "The gap in r²SCAN is typically 20 to 30% too narrow, by our tests."], "caution": "The crystal's structure or ground state is in some doubt; see the notes after the results.", "structure": {"cell": {"a": 3.743, "b": 11.939, "c": 24.527, "beta": 94.93}, "sites": [["K", "4e", 0.0807, 0.1501, 0.0146], ["K", "4e", 0.1332, 0.5882, 0.0992], ["K", "4e", 0.3879, 0.0008, 0.2442], ["C", "4e", 0.0341, 0.7193, 0.7932], ["C", "4e", 0.2206, 0.2438, 0.2924], ["C", "4e", 0.2364, 0.6405, 0.3507], ["C", "4e", 0.2628, 0.6779, 0.8795], ["C", "4e", 0.4345, 0.0104, 0.9027], ["C", "4e", 0.4647, 0.6288, 0.9669], ["N", "4e", 0.0912, 0.6703, 0.3008], ["N", "4e", 0.1196, 0.182, 0.7557], ["N", "4e", 0.1205, 0.6394, 0.8309], ["N", "4e", 0.2935, 0.529, 0.357], ["N", "4e", 0.3239, 0.7131, 0.392], ["N", "4e", 0.327, 0.1819, 0.3273], ["N", "4e", 0.3458, 0.5979, 0.9183], ["N", "4e", 0.4266, 0.1486, 0.4876], ["N", "4e", 0.4382, 0.5547, 0.5574]], "relaxed_in": "r²SCAN", "starting_structure": "a calculated one from the Materials Project"}, "values": {"refractive_index_at_long_wavelengths": 1.75, "electronic_permittivity": 3.06, "refractive_index_at_589_nm": 1.8, "refractive_index_at_589_nm_by_polarisation": {"at 20° from a": 1.47, "along b": 1.79, "at 25° from c": 2.08}, "birefringence_at_long_wavelengths": 0.546, "birefringence_at_589_nm": 0.611, "abbe_number": 22, "onset_of_direct_absorption_at_1_per_μm_eV": 5.09, "onset_above_band_gap_eV": 0.08, "onset_of_direct_absorption_at_10_per_μm_eV": 5.12, "direct_absorption_at_589_nm_per_μm": 0, "efficiency_of_an_ideal_solar_cell_0.5_μm_thick_by_direct_absorption_percent": 0.0}, "ground_state": {"method": "r²SCAN", "program": "dft", "energy_above_hull_meV_per_atom": 0, "magnetic_order": "none"}, "notes_on_the_results": {"notes": ["Every transition is moved up by 0.84 eV, which makes the least direct gap 5.09 eV, as in HSE06. The band gap in HSE06 is 5.01 eV, and without phonons nothing is absorbed between the two.", "The transition across r²SCAN's least direct gap, at Γ, is allowed: its Kane energy 2|p|²/m is 3.42 eV, as a mean over polarisations. Several states lie at each end, and the Kane energy is summed over those at one end.", "The polarisations' onsets lie close together: their spread, from where one reaches 1 per μm to where all do, is 0.04 eV.", "Up to 12 eV, the mean ε₂, smoothed by 0.1 eV, has peaks of 12 at 5.3 eV and 4.2 at 8.2 eV.", "The onsets share the error of HSE06's gap. In our tests on crystals other than halides to which it gave 4 to 6 eV, HSE06 missed 14 measured band gaps by 0.4 eV on average, nearly always too narrow, and 28 edges of absorption by as much, either way.", "The remaining notes are on the crystal's structure and ground state.", "Learned potentials relaxed some other structures of this formula and put them higher, and DFT didn't calculate them, so one may still be lower."]}, "run_times": {"this_property": ["HSE06 single point with band energies (72 atoms, 6 k-points, bands at 7 k-points): 40 s on 32 vCPUs (AMD EPYC).", "r²SCAN single point with independent-particle optics (72 atoms, 16 k-points, 8-point k-mesh for the optics, 418 bands, k·p interpolation between the k-points): 60 s on 16 vCPUs (AMD EPYC).", "r²SCAN single point with independent-particle optics (72 atoms, 16 k-points, 1 k-point for the optics, 127 empty bands): 38 s on 16 vCPUs (AMD EPYC).", "Together these used 47 vCPU-minutes."]}}